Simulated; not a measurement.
{"material": "Pm-3n Cr₃Si(100) on P6₃/mmc V₂AlC(10-10)", "family": "joints between two conductors", "design": {"substrate": "V2AlC", "film": "Cr3Si", "fit": 1}, "method": "One abrupt interface between two stoichiometric slabs in vacuum, at 0 K, with the film strained to the substrate. Indices are on the axes of each space group's standard setting. Each crystal was relaxed beforehand in r²SCAN+rVV10 in VASP. The learned potential PET-MAD ranked its faces and endings, and with D3 chose the arrangement, and but for magnetic metals and some other magnets set the film's thinning and inner displacements and each slab's far face, which DFT holds as they are. r²SCAN+rVV10 in our DFT code (PAW, 480 eV, dipole correction) relaxed up to 6 Å on each side of the interface, and the same atoms of each slab alone, for up to three pairs of endings. The values are those of the pair with the highest work of separation less the cost of its two cuts, which is the potential's less what the bare slabs gain in DFT.", "check_against_measurements": {"summary": "The works were compared with published values for 30 pairs. The 6 pairs of solid elements, whose values rest on estimated surface energies, were 0.27 J/m² off (root mean square), but the 24 of a metal on a carbide, nitride or boride, mostly measured as liquid drops and then raised by 28% (the median by which the solid metals' calculated surface energies exceed their liquids' measured surface tensions), were 1.3 J/m² too high on average, and their differences hardly beat predicting none (1.15 against 1.26 J/m²). The work functions of 41 faces, nearly all of elements, were 0.31 eV off, and 0.11 eV too low on average. Works between other compounds, and the distance, are unchecked. About a fifth of the library was added after this comparison: most of its magnets, ordered alloys and semimetals, every crystal of over 24 atoms, and those with Pr, Nd or a noble gas.", "properties": {"work of separation": {"bar": "missed, with an error in a change of 1.18 J/m², against a bar of 0.45 and 1.44 for predicting no change", "least_change_taken_as_resolved": "1.45 J/m²"}, "contact potential": {"bar": "missed, with an error in a change of 0.41 eV, against a bar of 0.30 and 0.82 for predicting no change", "least_change_taken_as_resolved": "0.45 eV"}}}, "warnings": ["Nothing tests how far the two crystals would react in time, or whether this interface could be grown. Other faces, endings or oxygen contents can give very different values."], "caution": "Some of these results are doubtful; see the notes after them.", "substrate": {"formula": "V2AlC", "space_group": "P6_3/mmc", "lattice_lengths_A": [2.88, 2.88, 13.097], "face": "(10-10)", "cells_in_the_ending": 1, "outer_planes_before_relaxing": "Al, V₂ at 0.8 Å, C₂ at 1.7 Å, V₂Al at 2.5 Å", "on_the_relaxed_bare_face": "each element's outermost atom lies at a depth of 0.0 Å for Al, 0.9 Å for V and 1.4 Å for C", "bare_work_function_eV": 4.36}, "film": {"formula": "Cr3Si", "space_group": "Pm-3n", "lattice_lengths_A": [4.466, 4.466, 4.466], "face": "(100)", "cells_in_the_ending": 1, "outer_planes_before_relaxing": "Cr, Cr₂Si at 1.1 Å, Cr at 2.2 Å", "on_the_relaxed_bare_face": "each element's outermost atom lies at a depth of 0.0 Å for Cr and 0.9 Å for Si", "note": "The lattice lengths are the unstrained crystal's, and the bare levels the strained film's.", "bare_work_function_eV": 4.03}, "fit": "6 cells of Cr₃Si(100) on 3 of V₂AlC(10-10), with [010] along [1-210], in 113.1 Å² and 264 atoms; the film is strained by −2.2% and −3.3% in the plane and +1.4% along its normal", "values": {"work_of_separation_J_per_m2": 2.91, "shortest_distance_across_A": 2.0, "contact_potential_eV": -0.33}, "standard_errors": {}, "definitions": {"work_of_separation_J_per_m2": "The energy to part the interface into two relaxed slabs, with the film still strained.", "shortest_distance_across_A": "The shortest distance between an atom of the substrate and one of the film.", "contact_potential_eV": "The film's work function less the substrate's, on the bare faces that join."}, "search": ["the learned potential PET-MAD, with D3's dispersion, relaxed 32 placings of 2 pairs of endings, and has a work of separation of 3.25 J/m² for this one", "V₂AlC ends, before relaxing and in one cell of its face, in Al, V₂ at 0.8 Å, C₂ at 1.7 Å, V₂Al at 2.5 Å", "Cr₃Si ends, before relaxing and in one cell of its face, in Cr, Cr₂Si at 1.1 Å, Cr at 2.2 Å"], "other_endings": ["in the same DFT with Cr₃Si ending in Cr₂Si, Cr at 1.1 Å, Cr₂Si at 2.2 Å, which ranks 0.64 J/m² behind: contact potential +0.58 eV and work of separation 2.30 J/m², with a bare work function of 4.95 eV for Cr₃Si and Si–C nearest across (its joined cell's furthest atom, of Al, moved 1.24 Å; less sure, for a rearranged joined cell)"], "bonding": "shortest distance across 2.00 Å (Cr–C, the film's atom first); contacts within 1.17 times their covalent radii and 0.7 Å of both atoms' shortest: Cr–C 5.3 per nm² at 2.00–2.46 Å, Cr–V 19.4 per nm² at 2.26–2.91 Å, Cr–Al 10.6 per nm² at 2.32–2.92 Å, Si–V 3.5 per nm² at 2.43–3.09 Å, Si–Al 1.8 per nm² at 2.43 Å", "structure": {"cell_A": [[8.639, 0.0, 0.0], [0.0, 13.097, 0.0], [0.0, 0.0, 40.32]], "symbols": "Al V V C C V V Al V V Al C C V V Al V V Al C C V V Al V V Al C C V V Al V V Al C C V V Al Al V V C C V V Al V V Al C C V V Al V V Al C C V V Al V V Al C C V V Al V V Al C C V V Al Al V V C C V V Al V V Al C C V V Al V V Al C C V V Al V V Al C C V V Al V V Al C C V V Al Cr Cr Si Cr Cr Cr Si Cr Cr Cr Si Cr Cr Cr Si Cr Cr Cr Si Cr Cr Cr Si Cr Cr Cr Si Cr Cr Cr Si Cr Cr Cr Si Cr Cr Cr Si Cr Cr Cr Si Cr Cr Cr Si Cr Cr Cr Si Cr Cr Cr Si Cr Cr Cr Si Cr Cr Cr Si Cr Cr Cr Si Cr Cr Cr Si Cr Cr Cr Si Cr Cr Cr Si Cr Cr Cr Si Cr Cr Cr Si Cr Cr Cr Si Cr Cr Cr Si Cr Cr Cr Si Cr Cr Cr Si Cr Cr Cr Si Cr Cr Cr Si Cr Cr Cr Si Cr Cr Cr Si Cr Cr Cr Si Cr Cr Cr Si Cr Cr Cr Si Cr Cr Cr Si Cr Cr Cr Si Cr Cr Cr Si Cr", "substrate_atoms": 120, "positions_from_the_learned_potential_A": [[0.0, 9.82, 7.21], [1.45, 7.65, 8.02], [1.45, 11.99, 8.02], [0.0, 0.12, 8.53], [0.0, 6.42, 8.53], [1.44, 5.43, 9.47], [1.44, 1.11, 9.47], [1.44, 9.82, 9.53], [0.0, 7.66, 10.28], [0.0, 11.99, 10.28], [0.0, 3.27, 10.27], [1.44, 0.04, 11.12], [1.44, 6.5, 11.12], [0.0, 5.4, 11.96], [0.0, 1.15, 11.97], [8.64, 9.82, 11.96], [1.44, 7.67, 12.75], [1.44, 11.98, 12.75], [1.44, 3.27, 12.76], [0.0, 0.0, 13.59], [0.0, 6.55, 13.59], [1.44, 5.44, 14.47], [1.44, 1.11, 14.47], [1.44, 9.81, 14.39], [0.0, 7.68, 15.22], [0.0, 11.95, 15.2], [8.59, 3.26, 15.23], [1.44, 13.03, 16.11], [1.43, 6.64, 16.14], [2.88, 5.6, 17.01], [2.88, 0.96, 17.03], [2.88, 9.76, 16.81], [1.41, 7.77, 17.81], [1.44, 11.76, 17.64], [1.54, 3.39, 17.36], [8.5, 12.6, 18.62], [8.62, 6.77, 18.71], [1.37, 5.51, 19.47], [1.19, 0.28, 19.66], [0.52, 2.78, 19.61], [2.88, 9.82, 7.21], [4.33, 7.65, 8.02], [4.33, 11.99, 8.02], [2.88, 0.12, 8.53], [2.88, 6.42, 8.53], [4.32, 5.43, 9.47], [4.32, 1.11, 9.47], [4.32, 9.82, 9.53], [2.88, 7.66, 10.28], [2.88, 11.99, 10.28], [2.88, 3.27, 10.27], [4.32, 0.04, 11.12], [4.32, 6.5, 11.12], [2.88, 5.4, 11.96], [2.88, 1.15, 11.97], [2.88, 9.82, 11.96], [4.32, 7.67, 12.75], [4.32, 11.98, 12.75], [4.32, 3.27, 12.76], [2.88, 0.0, 13.59], [2.88, 6.55, 13.59], [4.32, 5.44, 14.47], [4.32, 1.11, 14.47], [4.32, 9.82, 14.39], [2.88, 7.68, 15.23], [2.88, 11.94, 15.22], [2.88, 3.27, 15.1], [4.32, 13.03, 16.11], [4.33, 6.64, 16.14], [5.77, 5.51, 16.96], [5.75, 1.03, 17.04], [5.74, 9.76, 16.77], [4.35, 7.77, 17.81], [4.32, 11.76, 17.64], [4.23, 3.39, 17.37], [2.88, 12.68, 18.7], [2.88, 6.74, 18.77], [4.4, 5.5, 19.46], [4.56, 0.28, 19.66], [2.88, 2.04, 19.23], [5.76, 9.82, 7.21], [7.21, 7.65, 8.02], [7.21, 11.99, 8.02], [5.76, 0.12, 8.53], [5.76, 6.42, 8.53], [7.2, 5.43, 9.47], [7.2, 1.11, 9.47], [7.2, 9.82, 9.53], [5.76, 7.66, 10.28], [5.76, 11.99, 10.28], [5.76, 3.27, 10.27], [7.2, 0.04, 11.12], [7.2, 6.5, 11.12], [5.76, 5.4, 11.96], [5.76, 1.15, 11.97], [5.76, 9.82, 11.96], [7.2, 7.67, 12.75], [7.2, 11.98, 12.75], [7.2, 3.27, 12.76], [5.76, 0.0, 13.59], [5.76, 6.55, 13.59], [7.2, 5.44, 14.45], [7.2, 1.11, 14.45], [7.2, 9.81, 14.4], [5.76, 7.68, 15.22], [5.76, 11.95, 15.2], [5.81, 3.26, 15.23], [7.2, 13.08, 16.07], [7.2, 6.61, 16.09], [8.64, 5.51, 16.97], [0.0, 1.03, 17.04], [0.02, 9.76, 16.77], [7.2, 7.77, 17.72], [7.2, 11.77, 17.53], [7.2, 3.31, 17.79], [5.9, 12.61, 18.62], [5.79, 6.76, 18.71], [7.2, 5.52, 19.31], [7.2, 1.12, 19.25], [5.23, 2.77, 19.61], [5.03, 4.67, 32.85], [5.03, 2.42, 32.85], [2.87, 5.73, 33.11], [2.88, 3.55, 32.06], [3.92, 5.73, 30.77], [6.15, 5.73, 30.77], [5.04, 3.55, 30.72], [2.88, 3.55, 29.66], [5.03, 4.64, 28.51], [5.03, 2.46, 28.51], [2.87, 5.73, 28.51], [2.87, 3.55, 27.39], [3.95, 5.73, 26.26], [6.12, 5.73, 26.26], [5.03, 3.55, 26.26], [2.87, 3.54, 25.17], [5.04, 4.65, 24.05], [5.04, 2.46, 24.02], [2.88, 5.74, 24.06], [2.87, 3.58, 22.91], [3.97, 5.78, 21.87], [6.11, 5.76, 21.79], [5.04, 3.61, 21.86], [2.87, 3.81, 20.76], [5.03, 0.3, 32.85], [5.03, 11.15, 32.85], [2.87, 1.37, 33.11], [2.88, 12.28, 32.06], [3.92, 1.37, 30.77], [6.15, 1.37, 30.77], [5.04, 12.28, 30.72], [2.88, 12.28, 29.66], [5.03, 0.28, 28.51], [5.03, 11.19, 28.51], [2.87, 1.37, 28.51], [2.87, 12.28, 27.39], [3.95, 1.36, 26.26], [6.12, 1.36, 26.26], [5.03, 12.28, 26.26], [2.88, 12.28, 25.13], [5.03, 0.26, 23.98], [5.03, 11.18, 23.99], [2.88, 1.37, 24.0], [2.88, 12.27, 22.87], [3.97, 1.4, 21.74], [6.11, 1.35, 21.69], [5.06, 12.21, 21.74], [2.88, 11.95, 20.6], [5.03, 9.03, 32.85], [5.03, 6.79, 32.85], [2.87, 10.1, 33.11], [2.88, 7.91, 32.06], [3.92, 10.1, 30.77], [6.15, 10.1, 30.77], [5.04, 7.91, 30.72], [2.88, 7.91, 29.66], [5.03, 9.01, 28.51], [5.03, 6.82, 28.51], [2.87, 10.1, 28.51], [2.87, 7.91, 27.39], [3.95, 10.1, 26.26], [6.12, 10.1, 26.26], [5.03, 7.91, 26.26], [2.88, 7.92, 25.13], [5.04, 8.98, 23.97], [5.04, 6.85, 24.0], [2.87, 10.1, 24.04], [2.87, 7.92, 22.84], [3.89, 10.03, 21.79], [6.21, 10.05, 21.76], [5.04, 7.91, 21.58], [2.88, 7.71, 20.53], [0.71, 4.67, 32.85], [0.71, 2.42, 32.85], [7.19, 5.73, 33.11], [7.2, 3.55, 32.06], [8.24, 5.73, 30.77], [1.83, 5.73, 30.77], [0.72, 3.55, 30.72], [7.19, 3.55, 29.66], [0.71, 4.64, 28.51], [0.71, 2.46, 28.51], [7.19, 5.73, 28.51], [7.19, 3.55, 27.39], [8.27, 5.73, 26.26], [1.8, 5.73, 26.26], [0.71, 3.55, 26.26], [7.19, 3.54, 25.15], [0.71, 4.65, 24.06], [0.71, 2.46, 24.02], [7.19, 5.74, 24.02], [7.19, 3.56, 22.91], [8.27, 5.76, 21.79], [1.78, 5.78, 21.88], [0.71, 3.61, 21.86], [7.19, 3.64, 20.7], [0.71, 0.3, 32.85], [0.71, 11.15, 32.85], [7.19, 1.37, 33.11], [7.2, 12.28, 32.06], [8.24, 1.37, 30.77], [1.83, 1.37, 30.77], [0.72, 12.28, 30.72], [7.19, 12.28, 29.66], [0.71, 0.28, 28.51], [0.71, 11.19, 28.51], [7.19, 1.37, 28.51], [7.19, 12.28, 27.39], [8.27, 1.36, 26.26], [1.8, 1.36, 26.26], [0.71, 12.28, 26.26], [7.19, 12.28, 25.11], [0.72, 0.26, 23.98], [0.71, 11.18, 23.99], [7.19, 1.36, 23.98], [7.2, 12.27, 22.82], [8.28, 1.35, 21.69], [1.78, 1.4, 21.75], [0.69, 12.21, 21.74], [7.2, 12.21, 20.29], [0.71, 9.03, 32.85], [0.71, 6.79, 32.85], [7.19, 10.1, 33.11], [7.2, 7.91, 32.06], [8.24, 10.1, 30.77], [1.83, 10.1, 30.77], [0.72, 7.91, 30.72], [7.19, 7.91, 29.66], [0.71, 9.01, 28.51], [0.71, 6.82, 28.51], [7.19, 10.1, 28.51], [7.19, 7.91, 27.39], [8.27, 10.1, 26.26], [1.8, 10.1, 26.26], [0.71, 7.91, 26.26], [7.19, 7.91, 25.11], [0.71, 8.98, 23.97], [0.71, 6.85, 24.0], [7.19, 10.09, 24.02], [7.2, 7.89, 22.78], [8.18, 10.05, 21.76], [1.86, 10.03, 21.79], [0.71, 7.92, 21.57], [7.2, 7.84, 20.35]], "relaxed_positions_A": [[0.0, 9.82, 7.21], [1.45, 7.65, 8.02], [1.45, 11.99, 8.02], [0.0, 0.12, 8.53], [0.0, 6.42, 8.53], [1.44, 5.43, 9.47], [1.44, 1.11, 9.47], [1.44, 9.82, 9.53], [0.0, 7.66, 10.28], [0.0, 11.99, 10.28], [0.0, 3.27, 10.27], [1.44, 0.04, 11.12], [1.44, 6.5, 11.12], [0.0, 5.4, 11.96], [0.0, 1.15, 11.97], [8.64, 9.82, 11.96], [1.44, 7.67, 12.75], [1.44, 11.98, 12.75], [1.44, 3.27, 12.76], [0.0, 0.0, 13.59], [0.0, 6.55, 13.59], [1.44, 5.45, 14.48], [1.44, 1.1, 14.48], [1.44, 9.82, 14.43], [0.0, 7.67, 15.23], [-0.0, 11.96, 15.22], [8.59, 3.27, 15.26], [1.44, 13.04, 16.11], [1.43, 6.62, 16.14], [2.88, 5.6, 17.02], [2.88, 0.95, 17.04], [2.88, 9.76, 16.9], [1.42, 7.71, 17.82], [1.42, 11.79, 17.65], [1.55, 3.39, 17.4], [8.51, 12.61, 18.63], [8.61, 6.76, 18.73], [1.36, 5.48, 19.52], [1.21, 0.27, 19.71], [0.51, 2.75, 19.61], [2.88, 9.82, 7.21], [4.33, 7.65, 8.02], [4.33, 11.99, 8.02], [2.88, 0.12, 8.53], [2.88, 6.42, 8.53], [4.32, 5.43, 9.47], [4.32, 1.11, 9.47], [4.32, 9.82, 9.53], [2.88, 7.66, 10.28], [2.88, 11.99, 10.28], [2.88, 3.27, 10.27], [4.32, 0.04, 11.12], [4.32, 6.5, 11.12], [2.88, 5.4, 11.96], [2.88, 1.15, 11.97], [2.88, 9.82, 11.96], [4.32, 7.67, 12.75], [4.32, 11.98, 12.75], [4.32, 3.27, 12.76], [2.88, 0.0, 13.59], [2.88, 6.55, 13.59], [4.32, 5.45, 14.48], [4.32, 1.1, 14.48], [4.32, 9.82, 14.43], [2.88, 7.68, 15.25], [2.88, 11.95, 15.23], [2.88, 3.27, 15.12], [4.32, 13.04, 16.11], [4.33, 6.62, 16.14], [5.77, 5.5, 16.98], [5.75, 1.04, 17.05], [5.74, 9.75, 16.85], [4.34, 7.71, 17.82], [4.34, 11.79, 17.65], [4.21, 3.39, 17.4], [2.88, 12.61, 18.73], [2.88, 6.69, 18.81], [4.4, 5.48, 19.52], [4.55, 0.27, 19.71], [2.88, 2.01, 19.28], [5.76, 9.82, 7.21], [7.21, 7.65, 8.02], [7.21, 11.99, 8.02], [5.76, 0.12, 8.53], [5.76, 6.42, 8.53], [7.2, 5.43, 9.47], [7.2, 1.11, 9.47], [7.2, 9.82, 9.53], [5.76, 7.66, 10.28], [5.76, 11.99, 10.28], [5.76, 3.27, 10.27], [7.2, 0.04, 11.12], [7.2, 6.5, 11.12], [5.76, 5.4, 11.96], [5.76, 1.15, 11.97], [5.76, 9.82, 11.96], [7.2, 7.67, 12.75], [7.2, 11.98, 12.75], [7.2, 3.27, 12.76], [5.76, 0.0, 13.59], [5.76, 6.55, 13.59], [7.2, 5.44, 14.45], [7.2, 1.11, 14.46], [7.2, 9.82, 14.44], [5.76, 7.67, 15.23], [5.76, 11.96, 15.22], [5.81, 3.27, 15.26], [7.2, 13.1, 16.09], [7.2, 6.58, 16.1], [8.63, 5.5, 16.98], [0.01, 1.04, 17.05], [0.02, 9.75, 16.85], [7.2, 7.73, 17.73], [7.2, 11.78, 17.55], [7.2, 3.3, 17.83], [5.89, 12.61, 18.63], [5.79, 6.76, 18.73], [7.2, 5.51, 19.37], [7.2, 1.08, 19.26], [5.25, 2.75, 19.61], [5.03, 4.65, 32.93], [5.04, 2.41, 32.93], [2.88, 5.71, 33.19], [2.88, 3.53, 32.14], [3.92, 5.71, 30.85], [6.15, 5.71, 30.85], [5.04, 3.53, 30.79], [2.88, 3.53, 29.74], [5.04, 4.62, 28.58], [5.04, 2.44, 28.58], [2.88, 5.72, 28.59], [2.88, 3.53, 27.47], [3.95, 5.71, 26.34], [6.12, 5.71, 26.34], [5.04, 3.53, 26.34], [2.88, 3.52, 25.22], [5.04, 4.64, 24.11], [5.04, 2.44, 24.07], [2.88, 5.73, 24.11], [2.88, 3.56, 22.97], [3.96, 5.75, 21.92], [6.11, 5.74, 21.84], [5.04, 3.59, 21.87], [2.88, 3.84, 20.71], [5.03, 0.28, 32.93], [5.04, 11.14, 32.93], [2.88, 1.35, 33.19], [2.88, 12.26, 32.14], [3.92, 1.35, 30.85], [6.15, 1.35, 30.85], [5.04, 12.26, 30.79], [2.88, 12.26, 29.74], [5.04, 0.26, 28.58], [5.04, 11.17, 28.58], [2.88, 1.35, 28.59], [2.88, 12.26, 27.47], [3.95, 1.35, 26.34], [6.12, 1.35, 26.34], [5.04, 12.26, 26.34], [2.88, 12.26, 25.21], [5.04, 0.25, 24.04], [5.04, 11.15, 24.06], [2.88, 1.35, 24.06], [2.88, 12.25, 22.92], [3.96, 1.38, 21.8], [6.1, 1.33, 21.72], [5.06, 12.2, 21.78], [2.88, 11.93, 20.66], [5.03, 9.02, 32.93], [5.04, 6.77, 32.93], [2.88, 10.08, 33.19], [2.88, 7.9, 32.14], [3.92, 10.08, 30.85], [6.15, 10.08, 30.85], [5.04, 7.9, 30.79], [2.88, 7.9, 29.74], [5.04, 8.99, 28.58], [5.04, 6.8, 28.58], [2.88, 10.08, 28.59], [2.88, 7.9, 27.47], [3.95, 10.08, 26.34], [6.12, 10.08, 26.34], [5.04, 7.9, 26.34], [2.88, 7.91, 25.2], [5.04, 8.98, 24.04], [5.04, 6.83, 24.07], [2.88, 10.08, 24.09], [2.88, 7.89, 22.91], [3.96, 10.02, 21.87], [6.12, 10.03, 21.79], [5.05, 7.88, 21.6], [2.88, 7.61, 20.59], [0.72, 4.65, 32.93], [0.72, 2.41, 32.93], [7.2, 5.71, 33.19], [7.2, 3.53, 32.14], [8.24, 5.71, 30.85], [1.83, 5.71, 30.85], [0.72, 3.53, 30.79], [7.2, 3.53, 29.74], [0.72, 4.62, 28.58], [0.72, 2.44, 28.58], [7.2, 5.72, 28.59], [7.2, 3.53, 27.47], [8.27, 5.71, 26.34], [1.8, 5.71, 26.34], [0.72, 3.53, 26.34], [7.2, 3.52, 25.22], [0.71, 4.64, 24.11], [0.72, 2.44, 24.07], [7.2, 5.72, 24.07], [7.2, 3.54, 22.96], [8.28, 5.74, 21.84], [1.8, 5.75, 21.92], [0.72, 3.6, 21.87], [7.2, 3.59, 20.73], [0.72, 0.28, 32.93], [0.72, 11.14, 32.93], [7.2, 1.35, 33.19], [7.2, 12.26, 32.14], [8.24, 1.35, 30.85], [1.83, 1.35, 30.85], [0.72, 12.26, 30.79], [7.2, 12.26, 29.74], [0.72, 0.26, 28.58], [0.72, 11.17, 28.58], [7.2, 1.35, 28.59], [7.2, 12.26, 27.47], [8.27, 1.35, 26.34], [1.8, 1.35, 26.34], [0.72, 12.26, 26.34], [7.2, 12.26, 25.16], [0.72, 0.25, 24.04], [0.72, 11.15, 24.06], [7.2, 1.34, 24.02], [7.2, 12.26, 22.86], [8.3, 1.33, 21.72], [1.8, 1.38, 21.8], [0.7, 12.2, 21.78], [7.2, 12.2, 20.37], [0.72, 9.02, 32.93], [0.72, 6.77, 32.93], [7.2, 10.08, 33.19], [7.2, 7.9, 32.14], [8.24, 10.08, 30.85], [1.83, 10.08, 30.85], [0.72, 7.9, 30.79], [7.2, 7.9, 29.74], [0.72, 8.99, 28.58], [0.72, 6.8, 28.58], [7.2, 10.08, 28.59], [7.2, 7.9, 27.47], [8.27, 10.08, 26.34], [1.8, 10.08, 26.34], [0.72, 7.9, 26.34], [7.2, 7.9, 25.17], [0.72, 8.98, 24.04], [0.71, 6.83, 24.07], [7.2, 10.07, 24.04], [7.2, 7.87, 22.84], [8.28, 10.03, 21.79], [1.8, 10.02, 21.87], [0.71, 7.88, 21.6], [7.2, 7.87, 20.41]], "largest_force_eV_per_A": 0.01}, "notes_on_the_results": {"warnings": ["The joined cell has rearranged, moving an atom of Al in V₂AlC by 1.6 Å, and another search could end elsewhere."]}, "run_times": ["structure search with the learned potential PET-MAD and D3 (264 atoms): 893 s on 16 vCPUs (AMD EPYC).", "r²SCAN+rVV10 relaxation of a slab in our DFT code, 5 runs (120 to 264 atoms): 160 to 1,331 s each on 16 vCPUs (AMD EPYC, Intel Xeon).", "r²SCAN+rVV10 single point of a slab in our DFT code, 2 runs (264 atoms): 551 to 745 s each on 60 vCPUs (Intel Xeon).", "r²SCAN+rVV10 single point of a slab in our DFT code, 3 runs (120 to 144 atoms): 86 to 559 s each on 16 vCPUs (AMD EPYC, Intel Xeon)."]}